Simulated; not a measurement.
{"formula": "Y6PdP2Se3", "space_group": "C2/m", "property": "relaxed structure and formation energy", "method": {"name": "r²SCAN", "program": "dft", "known_error": "On compounds other than oxides and halides in our tests, it missed measured formation enthalpies by 0.06 eV per atom and volumes by 1.6% on average. Its competing phases and elements may have used any of our builds. Put on one zero, their energies agreed within 0.13 meV per atom in nine of ten, but about one magnetic run in fifty ended in another state."}, "notes": ["A learned potential took the relaxation's first steps, and DFT finished it. No distortion of lower symmetry was looked for, except any that an order of spins or orbitals brings, so the crystal may be unstable against one.", "The hull is built from a list of measured and predicted phases of these elements, in the same method. Most of those were relaxed by a learned potential and then loosely by DFT, which in a few left the potential's cell as it was.", "In our tests the cohesive energies of 22 transition metals missed by 0.4 eV per atom on average, and a compound carries its elements' errors in proportion.", "The states at the Fermi level are averaged over about 0.1 eV.", "A label such as Y1 counts that element's sites, in the structure's order.", "Our list of phases has no other structure of this formula, so none was compared."], "structure": {"cell": {"a": 17.822, "b": 4.018, "c": 8.191, "beta": 103.8}, "sites": [["Y", "4i", 0.1666, 0, 0.0968], ["Y", "4i", 0.1717, 0, 0.5717], ["Y", "4i", 0.4955, 0, 0.7573], ["Pd", "2a", 0, 0, 0], ["P", "4i", 0.3328, 0, 0.6655], ["Se", "2c", 0, 0, 0.5], ["Se", "4i", 0.3325, 0, 0.1684]], "relaxed_in": "r²SCAN", "before_relaxation": {"source": "a calculated one from the Alexandria database", "space_group": "C2/m", "cell": {"a": 17.815, "b": 4.033, "c": 8.215, "beta": 103.71}, "sites": [["Y", "4i", 0.1672, 0, 0.0982], ["Y", "4i", 0.1718, 0, 0.5722], ["Y", "4i", 0.495, 0, 0.7534], ["Pd", "2a", 0, 0, 0], ["P", "4i", 0.3329, 0, 0.6653], ["Se", "2c", 0, 0, 0.5], ["Se", "4i", 0.3332, 0, 0.1679]]}}, "values": {"formation_energy_eV_per_atom": -1.814, "energy_above_hull_meV_per_atom": 46, "cohesive_energy_eV_per_atom": 5.41, "band_gap_eV": 0.0, "states_at_fermi_level_per_eV_per_atom": 0.48, "unenhanced_sommerfeld_coefficient_mJ_per_K2_per_mol_of_atoms": 1.13, "density_g_per_cm3": 5.47, "volume_Å3_per_atom": 23.74, "magnetic_order": "none", "dimensions_of_bonding": 3, "is_polar": false, "nearest_neighbours_Å": {"Y–P": 2.78, "Y–Pd": 2.81, "Y–Se": 2.87}, "neighbours": {"Y1": "2 P at 2.80 Å, 3 Se (1 at 2.87 and 2 at 2.96 Å) and 1 Pd at 2.88 Å", "Y2": "3 P (2 at 2.78 and 1 at 2.79 Å) and 3 Se (2 at 2.94 and 1 at 2.97 Å) [YP₃Se₃ octahedron, angles 86 to 93°]", "Y3": "2 Pd at 2.81 Å, 1 P at 2.82 Å and 3 Se (2 at 2.93 and 1 at 2.98 Å)", "Pd": "6 Y (4 at 2.81 and 2 at 2.88 Å) [octahedron]", "P": "6 Y at 2.78 to 2.82 Å", "Se1 and Se2": "6 Y at 2.87 to 2.98 Å"}, "shortest_distances_of_other_pairs_Å": {"Y–Y": 3.84}, "lowest_mixture_of_other_formulas": [{"formula": "Y2PSe", "space_group": "R-3m", "share_of_atoms": 0.5, "formation_energy_eV_per_atom": -2.048, "structure_is_by_analogy": true}, {"formula": "Y4PSe3", "space_group": "Cmmm", "share_of_atoms": 0.333, "formation_energy_eV_per_atom": -2.047, "structure_is_from": "Alexandria"}, {"formula": "YPd", "space_group": "Cmcm", "share_of_atoms": 0.167, "formation_energy_eV_per_atom": -0.921, "structure_is_from": "the Materials Project"}], "energy_above_that_mixture_meV_per_atom": 46}, "notes_on_the_results": {"notes": ["Through its 2 P and 3 Se, Y1 shares edges with 8 Y, and corners with 9 Y (Y–P/Se–Y 88 to 180°). Through its 3 P and 3 Se, Y2 shares edges with 12 Y, and corners with 6 Y (Y–P/Se–Y 179 to 180°). Through its 1 P and 3 Se, Y3 shares edges with 5 Y, and corners with 10 Y (Y–P/Se–Y 87 to 180°). That count leaves out Pd.", "The formation energy is relative to hcp Y (ferromagnetic in r²SCAN, unlike the real metal; the moments lower that metal by about 40 meV per Y atom), fcc Pd (ferromagnetic in r²SCAN, unlike the real metal; the moments lower that metal by about 10 meV per Pd atom), black P (measured enthalpies usually start from red P or else from white P, which lies higher) and trigonal Se.", "No lower state came from starting with parallel or opposed spins."]}, "run_times": {"relaxation_and_ground_state": ["The learned potential PET-MAD, first guess at the structure, which DFT may not use (12 atoms): 13 s on 4 vCPUs (AMD EPYC).", "r²SCAN single point, 4 runs (12 atoms): from 17 s (135 k-points, light settings) to 23 s (150 k-points, light settings) on 4 vCPUs (AMD EPYC), summing to 83 s.", "r²SCAN single point, 9 runs: from 10 s (12 atoms, 135 k-points, spin-polarised, light settings) to 47 s (24 atoms, 72 k-points, spin-polarised, light settings) on 16 vCPUs (AMD EPYC), summing to 2.9 min.", "r²SCAN relaxation (12 atoms, 135 k-points, 5 steps): 13 s on 16 vCPUs (AMD EPYC).", "r²SCAN single point with band energies (12 atoms, 160 k-points, bands at 225 k-points): 16 s on 16 vCPUs (AMD EPYC).", "Together these used 61 vCPU-minutes."]}}